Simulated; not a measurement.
{"formula": "Y2Ni4AuAs3", "space_group": "P-4m2", "property": "relaxed structure and formation energy", "method": {"name": "r²SCAN", "program": "dft", "known_error": "On compounds other than oxides and halides in our tests, it missed measured formation enthalpies by 0.06 eV per atom and volumes by 1.6% on average. Its competing phases and elements may have used any of our builds. Put on one zero, their energies agreed within 0.13 meV per atom in nine of ten, but about one magnetic run in fifty ended in another state."}, "notes": ["A learned potential took the relaxation's first steps, and DFT finished it. No distortion of lower symmetry was looked for, except any that an order of spins or orbitals brings, so the crystal may be unstable against one.", "The values with spin–orbit coupling rest on a further run, with no atom moved. All the others leave it out.", "The hull is built from a list of measured and predicted phases of these elements, in the same method. Most of those were relaxed by a learned potential and then loosely by DFT, which in a few left the potential's cell as it was.", "In our tests the cohesive energies of 22 transition metals missed by 0.4 eV per atom on average, and a compound carries its elements' errors in proportion.", "The states at the Fermi level are averaged over about 0.1 eV.", "A label such as Ni1 counts that element's sites, in the structure's order.", "Our list of phases has no other structure of this formula, so none was compared."], "structure": {"cell": {"a": 4.069, "c": 9.76}, "sites": [["Y", "2g", 0, 0.5, 0.242], ["Ni", "1a", 0, 0, 0], ["Ni", "1b", 0.5, 0.5, 0], ["Ni", "2g", 0, 0.5, 0.641], ["Au", "1c", 0.5, 0.5, 0.5], ["As", "1d", 0, 0, 0.5], ["As", "2g", 0, 0.5, 0.8721]], "relaxed_in": "r²SCAN", "before_relaxation": {"source": "a calculated one from the Alexandria database", "space_group": "P-4m2", "cell": {"a": 4.069, "c": 10.003}, "sites": [["Y", "2g", 0, 0.5, 0.2422], ["Ni", "1a", 0, 0, 0], ["Ni", "1b", 0.5, 0.5, 0], ["Ni", "2g", 0, 0.5, 0.6448], ["Au", "1c", 0.5, 0.5, 0.5], ["As", "1d", 0, 0, 0.5], ["As", "2g", 0, 0.5, 0.8716]]}}, "values": {"formation_energy_eV_per_atom": -0.747, "energy_above_hull_meV_per_atom": 87, "cohesive_energy_eV_per_atom": 4.64, "band_gap_eV": 0.0, "states_at_fermi_level_per_eV_per_atom": 0.55, "unenhanced_sommerfeld_coefficient_mJ_per_K2_per_mol_of_atoms": 1.3, "density_g_per_cm3": 8.57, "volume_Å3_per_atom": 16.16, "magnetic_order": "none", "formation_energy_with_spin_orbit_eV_per_atom": -0.752, "band_gap_with_spin_orbit_eV": 0.0, "states_at_fermi_level_with_spin_orbit_per_eV_per_atom": 0.55, "dimensions_of_bonding": 3, "is_polar": false, "nearest_neighbours_Å": {"Ni–As": 2.26, "Ni–Au": 2.46, "Y–As": 3.09}, "neighbours": {"Y": "6 As (4 at 3.09 and 2 at 3.24 Å), 8 Ni (4 at 3.10 and 4 at 3.12 Å) and 2 Au at 3.24 Å [1 more As at 3.61 Å]", "Ni1 and Ni2": "4 As at 2.39 Å, 4 Ni at 2.88 Å and 4 Y at 3.12 Å [NiAs₄ tetrahedron, angles 106 to 117°]", "Ni3": "3 As (1 at 2.26 and 2 at 2.46 Å), 2 Au at 2.46 Å and 4 Y at 3.10 Å", "Au": "4 Ni at 2.46 Å, 4 As at 2.88 Å and 4 Y at 3.24 Å", "As1": "4 Ni at 2.46 Å, 4 Au at 2.88 Å and 4 Y at 3.24 Å [distorted AsNi₄Au₄Y₄ cuboctahedron]", "As2": "5 Ni (1 at 2.26 and 4 at 2.39 Å) and 4 Y at 3.09 Å"}, "lowest_mixture_of_other_formulas": [{"formula": "Y6Ni20As13", "space_group": "P-6", "share_of_atoms": 0.743, "formation_energy_eV_per_atom": -0.731, "structure_is_by_analogy": true}, {"formula": "YAu3", "space_group": "Pmmn", "share_of_atoms": 0.133, "formation_energy_eV_per_atom": -0.759, "structure_is_from": "the Materials Project"}, {"formula": "YAs", "space_group": "Fm-3m", "share_of_atoms": 0.105, "formation_energy_eV_per_atom": -1.816, "structure_is_from": "the Materials Project"}, {"formula": "Ni", "share_of_atoms": 0.019}], "energy_above_that_mixture_meV_per_atom": 87}, "notes_on_the_results": {"notes": ["Through its 6 As, Y shares faces with 2 Y, edges with 2 Y, 9 Ni and 2 Au, and corners with 8 Y (Y–As–Y 127 to 138°), 10 Ni and 4 Au. Through their 4 As, Ni1 and Ni2 each share edges with 4 Y and 4 Ni, and corners with 8 Y and 8 Ni (Ni–As–Ni 117 to 122°). Through its 3 As, Ni3 shares edges with 5 Y and 2 Au, and corners with 2 Y, 10 Ni (Ni–As–Ni 108 to 122°) and 4 Au. Through its 4 As, Au shares edges with 4 Y, 4 Ni and 4 Au, and corners with 8 Y, 8 Ni and 4 Au (Au–As–Au 180°).", "The formation energy is relative to hcp Y (ferromagnetic in r²SCAN, unlike the real metal; the moments lower that metal by about 40 meV per Y atom), ferromagnetic fcc Ni, fcc Au and black As (not its usual form).", "No lower state came from starting with parallel or opposed spins."]}, "run_times": {"relaxation_and_ground_state": ["The learned potential PET-OMat, first guess at the structure, which DFT may not use (10 atoms): 9 s on 4 vCPUs (AMD EPYC).", "r²SCAN single point, 12 runs: from 12 s (10 atoms, 196 k-points, light settings) to 59 s (20 atoms, 98 k-points, spin-polarised, light settings) on 4 vCPUs (Intel Xeon), summing to 5.2 min.", "r²SCAN single point (20 atoms, 128 k-points, spin-polarised, light settings): 35 s on 16 vCPUs (AMD EPYC).", "r²SCAN relaxation (10 atoms, 256 k-points, 5 steps): 11 s on 16 vCPUs (AMD EPYC).", "r²SCAN single point with band energies (10 atoms, 294 k-points, bands at 148 k-points): 12 s on 16 vCPUs (AMD EPYC).", "r²SCAN single point with density of states (10 atoms, 147 k-points, 1,176-point k-mesh for the density of states): 33 s on 4 vCPUs (Intel Xeon).", "r²SCAN+SOC single point with density of states (10 atoms, 147 k-points, 1,176-point k-mesh for the density of states): 34 s on 16 vCPUs (AMD EPYC).", "Together these used 48 vCPU-minutes."]}}